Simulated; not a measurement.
{"formula": "Hf2Fe2Ge2C", "space_group": "C2/m", "property": "orbital make-up of the electronic states", "method": {"name": "r²SCAN, with Löwdin's projections of the states", "program": "our DFT code", "known_error": "In our tests on 61 crystals, our DFT code and VASP agreed within 0.05 eV on a centre and 1 point on a share nine times in ten, but another choice of orbitals often changes a share by 10 to 60% of itself, and typically moves a centre by 0.1 eV, or by 0.3 for an early metal's d and 0.7 for a metal's p."}, "notes": ["Our DFT code projects the states on free atoms' orbitals, made orthogonal by Löwdin's method, and our own script averages over energy, so counts and shares are approximate.", "A shell's centre is the mean energy of the middle 80% of its filled states, over all its element's atoms, and its marks are the means around their 10% and 90% points. Its count includes its share of the bonds, so a formally empty shell has one too.", "Energies are from the Fermi level, and states are counted down to −12 eV, or −17 for Hf 5d, Ge 4s, Ge 4p and C 2p. A shell may have gaps between its marks, so its centre is a mean and needn't be a level. Weight in a distant band can pull a mark far out, and the centre too.", "Densities of states are of both spins, and are converged to about 5%, except beside narrow peaks and in dips. Those at the Fermi level are averaged over about 0.1 eV, so beside a steep edge they take in its tail.", "The rest of the states lies in shells that aren't named, such as most elements' outer s, or in no orbital, as between the atoms. Most metals' empty p shells aren't projected on, so their neighbours' counts and shares take in part of that weight.", "These states are calculated without spin–orbit coupling, which would split Hf 5d.", "The remaining notes are on the crystal's structure and ground state.", "r²SCAN puts the magnetic metals Cr, Fe and Co too low in energy beside many of their compounds, so one that has been made can seem unstable, most of all where that element is among its competing phases.", "r²SCAN can give a metal moments that are too large, or that the real one lacks, and can choose the wrong order."], "structure": {"cell": {"a": 10.242, "b": 3.561, "c": 6.592, "beta": 122.92}, "sites": [["Hf", "4i", 0.4408, 0, 0.724], ["Fe", "4i", 0.2057, 0, 0.0826], ["Ge", "4i", 0.1437, 0, 0.6548], ["C", "2a", 0, 0, 0]], "relaxed_in": "r²SCAN", "starting_structure": "a calculated one from the Alexandria database"}, "values": {"filled_shells": {"Hf 5d": {"electrons_per_atom": 3.1, "centre_eV": -3.38, "lower_mark_eV": null, "upper_mark_eV": -0.7}, "Fe 3d": {"electrons_per_atom": 6.7, "centre_eV": -3.28, "lower_mark_eV": -5.4, "upper_mark_eV": -1.2}, "Ge 4s": {"electrons_per_atom": 1.3, "centre_eV": -10.05, "lower_mark_eV": -11.9, "upper_mark_eV": -5.6}, "Ge 4p": {"electrons_per_atom": 3.1, "centre_eV": -4.22, "lower_mark_eV": -7.5, "upper_mark_eV": -1.6}, "C 2p": {"electrons_per_atom": 3.4, "centre_eV": -4.61, "lower_mark_eV": -6.3, "upper_mark_eV": -2.0}}, "states_at_the_fermi_level_per_eV_per_atom": 0.27, "mean_states_per_eV_per_atom_in_ranges_from_the_fermi_level": {"−1.5 to 0 eV": 0.4, "−0.3 to 0 eV": 0.19, "0 to 0.3 eV": 0.38, "0 to 1.5 eV": 0.64}, "shares_at_the_fermi_level_percent": {"Fe 3d": 43, "Hf 5d": 39, "Ge 4p": 10, "C 2p": 4, "Ge 4s": 1, "the rest": 4}, "states_at_the_fermi_level_per_eV_per_atom_of_its_element": {"Hf 5d": 0.36, "Fe 3d": 0.4, "Ge 4s": 0.008, "Ge 4p": 0.09, "C 2p": 0.072}}, "ground_state": {"method": "r²SCAN", "program": "our DFT code", "energy_above_hull_meV_per_atom": 129, "magnetic_order": "antiferromagnetic"}, "notes_on_the_results": {"notes": ["Part of Hf 5d lies far down, among the s bands, which pull its lower mark down to −9.0 eV, so that isn't given as a value.", "Within 1.5 eV of the Fermi level the density of states, per eV and atom and averaged over about 0.1 eV, is highest (0.87) at +0.70 eV. Within 1.5 eV of the Fermi level it is lowest (0.17) at −0.15 eV."]}, "run_times": {"this_property": ["Our DFT code, r²SCAN single point with density of states (14 atoms, 240 k-points, 1,440-point k-mesh for the density of states, spin-polarised): 2.6 min on 16 vCPUs (AMD EPYC)."]}}